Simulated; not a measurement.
{"subject": "Si₃Ge with Cd on 2.08% of the Si sites (7.5×10²⁰ cm⁻³)", "series": ["Dopants on 2.08% of the Si sites of Si₃Ge (7.5×10²⁰ cm⁻³)", "Cd on Si in Si₃Ge"], "host": {"name": "Si₃Ge", "space_group": "P-4m2", "conventional_vectors_ang": {"a": [0.0, -3.886, 0.0], "b": [3.886, 0.0, 0.0], "c": [0.0, 0.0, 5.493]}, "about": "Its lattice was relaxed beforehand in our DFT code, with r²SCAN. It's an ordered model of an alloy whose real crystals are usually disordered.", "conduction_edge_at": "M", "valence_edge_at": "Γ"}, "cell": {"about": "One neutral dopant in a periodic cell with the undoped lattice, so the dopants form an ordered array, all of them substitutional, with no pairs, clusters or compensating defects. It doesn't show whether so much can be dissolved, or how much of it would be active in a real sample. In particular, one neutral dopant can't form a negative DX centre by taking another's electron.", "formula": "Ge16Si47Cd", "nearest_dopants_apart_ang": 11.0, "vectors_ang": [[0.0, 0.0, -10.985], [7.771, 7.771, 5.493], [7.771, -7.771, -5.493]]}, "structure": {"method": "r²SCAN in VASP 6.6.1 (our patched build), on a k-mesh of 3×3×3, through Γ, with our own optimiser. PBEsol first relaxed 12 starts with no symmetry in a cell of 64 atoms: the dopant on each of the 2 distinct sites, and on the best one or two, with its neighbours moved out or in, with a bond broken in either of two ways, and shaken. r²SCAN then relaxed the lowest few there, each with the symmetry that it nearly had, and the best once more with no symmetry and a bond stretched. A form with less symmetry is taken only if it's lower by about 0.03 eV. In r²SCAN, a dopant whose valence differs from the replaced atom's began with a moment, and unless one is given lost it, or was lower without it. A hybrid's own relaxation, which wasn't run, might trap a carrier that this leaves free.", "site": "Si 2g, beside 2 Si and 2 Ge", "point_group": "mm2", "keeps_the_site's_symmetry": true, "dopant's_move_ang": 0.07, "bonds_ang": ["Si 2.504", "Si 2.504", "Ge 2.574", "Ge 2.574"], "the_replaced_atom's_bonds_ang": ["Si 2.362", "Si 2.362", "Ge 2.396", "Ge 2.396"], "atoms_near_the_dopant_ang": ["Cd 0.000 0.000 0.000", "Si 2.093 0.000 1.374", "Si -2.093 0.000 1.375", "Ge 0.000 -2.033 -1.578", "Ge 0.000 2.033 -1.578", "Si 1.970 -1.942 2.655", "Si -1.970 -1.942 2.655", "Si -1.970 1.942 2.655", "Si 1.970 1.942 2.655", "Si 0.000 3.875 -0.069", "Si 0.000 -3.875 -0.069", "Si 3.920 0.000 -0.062", "Si -3.919 0.000 -0.062", "Si 1.955 -1.957 -2.909", "Si -1.954 -1.957 -2.909", "Si -1.954 1.957 -2.909", "Si 1.954 1.957 -2.909"], "other_forms": [{"energy_over_it_eV": 0.24, "site": "Si 1c, beside 4 Si", "point_group": "-42m", "keeps_the_site's_symmetry": true, "dopant's_move_ang": 0.0, "bonds_ang": ["Si 2.511", "Si 2.511", "Si 2.511", "Si 2.511"], "moment_bohr_magnetons": 0.51}], "notes": ["Another site or form lies close, and the other methods might prefer it."]}, "lattice_strain": {"method": "r²SCAN in VASP 6.6.1 (our patched build): the doped cell's stress, less the undoped cell's and corrected for the plane waves' cutoff and the forces left on its atoms, over the host's stiffness. This is the strain that would free the cell, to first order, averaged over the dopant's orientations. It includes the free carriers' own effect. The bands below are at the undoped lattice, and the gap's further change is the undoped host's under this strain, in r²SCAN.", "known_error": "Against measured lattices, for 17 dopants in Si, Ge, diamond, GaAs, GaSb and two oxides, the median error in the strain over the dopants' density was 0.25 Å³, or 9%, with every sign right, which passed our check. In those oxides, Nb's in SrTiO₃ was 1% too large, and Sn's in In₂O₃ 37% too small. It has no layered host.", "mean_linear_strain_percent": 0.249, "by_axis_percent": {"across c": 0.131, "along c": 0.484}, "linear_strain_over_the_dopants'_density_ang3": 3.3, "gap's_further_change_eV": -0.005}, "bands": {"method": "Each method is a self-consistent run in VASP 6.6.1 (our patched build) on the structure above, with a Gaussian smearing of 0.08 eV and no spin–orbit coupling. Our own script unfolds its orbitals by projecting them on the host's Bloch states. A doped cell's band edge is where most of the weight of the host's edge state has gone, so the dopant's own states may lie in the gap beyond it. Where the dopant splits degenerate states, an edge or valley is the mean of those that fold onto one k-point of the cell. Changes are from the same cell with no dopant, and an edge's own shift is against the mean potential at the cores of the host's atoms beyond the dopant's neighbours. A share on an atom is that of the weight within all the atoms' spheres. Carriers count as free where over half of their orbital (or 35%, if that gives a whole number of them) lies on the host's few states nearest the edge, or nearly all on its nearest dozen, and the edge itself holds some. Two filled orbitals that share one such state evenly count as one. The plane waves reach 330 eV, with the PAW files Cd_GW, Ge_GW and Si_GW. The undoped host's Fermi surface for that many carriers comes from fine k-meshes of its primitive cell, in the same method, at 0 K, and gives the rigid bands' values. The unfolded band's shift and slope at 4 pairs of k-points then give the values with the dopant, and those with the same carriers in a uniform background in its place. Those points lie away from the array's Bragg planes, on HSE06's surface for the nearest of 0.5, 1, 2 or 3 carriers in the cell. An ordered array also slows an orbital just by mixing in the host's states that it folds nearby, as a random alloy wouldn't. So the slope is divided by that which the same mixture of up to 14 of the nearest would have in the rigid bands. The Fermi level and the edges keep the array's repulsion between those states, except among nearly level ones, whose mean is taken. The optical mass is ne²/ε₀ωp², with ωp unscreened, so a measured plasma edge lies lower by about √ε∞. It has no enhancement by phonons. None of these functionals has the carriers' dynamical screening, which narrows a real doped crystal's gap, and only the hybrid has part of their exchange. Levels are from the doped cell's valence edge, and their ranges are over the k-points that were run. The dopant's own are the states with over a quarter of their weight on it, within the energies that were looked at. For these levels, an edge that isn't well defined is taken as the undoped cell's, aligned by the potential at the cores, or, in a cell with no free carriers or partly filled band, as its lowest empty level, if that is higher.", "known_error": "The masses missed our check against measured plasma energies: for 10 pairs of host and dopant, HSE06's median error was 32%, and the meta-GGAs' 19 to 34%. In HSE06, Mo in In₂O₃ got no mass, and counts as a miss. P in Ge was within 1%, Sn in In₂O₃ about 10% too light, C in GaAs 45% too heavy, and Nb in SrTiO₃ 65% too light. Two labs' masses for Al in ZnO themselves differ by a factor of 1.8. The rise of the absorption edge, or of the Fermi level over the valence edge, missed our check: for 10 donors in oxides and GaN, HSE06's was always above the measured one, by a median of 0.24 eV, or 82%, and the meta-GGAs' by 0.23 to 0.29 eV. It had the right order in 39 of the 41 pairs of one lab's samples that differ by over 0.05 eV. The gap's narrowing by carriers missed our check: for Si in β-Ga₂O₃ and Zn in GaAs, HSE06 gave only about 12% of that inferred from measurements, and the meta-GGAs about 5%. Which of a dopant's carriers are bound, and its own levels, weren't checked against measurements, and one dopant in a cell can't be a mixture of charge states. Mo on 6.25% of In₂O₃'s In sites has no free electrons here in HSE06, though measured Mo-doped films have 2 to 5×10²⁰ cm⁻³. In our tests on F in ZnO and Al in Si, a cutoff of 620 eV with finer grids moved the meta-GGAs' change of gap, Fermi level and mass by at most 1%. For Al in 54 atoms of Si, a finer k-mesh moved HSE06's by 3%, 1% and under 1%. The array's shape matters. For 147 dopants in two shapes of cell, scaled to one concentration, r²SCAN's change of gap differed by a median of 0.012 eV (28% of it), and for one in ten by over 0.04 eV, or more than its own size. Between two shapes of cell, for 120 donors and acceptors in r²SCAN, the dopant's effect on the Fermi level differed by a median of 0.006 eV (2% of its depth), and for one in ten by over 0.04 eV (9%). Its effect on the mass differed by under 4% of the mass for nine in ten.", "HSE06, a screened hybrid": {"k_mesh": "2×2×2, shifted off Γ", "spin": "It was started with a moment, and lost it.", "outcome": "Each dopant gives 2 free holes to the host's valence band, or 1.5×10²¹ cm⁻³.", "undoped_gap_eV": 0.908, "gap_change_eV": -0.337, "conduction_edge": {"shift_eV": 0.062, "weight_kept_percent": 95, "on_the_dopant_percent": 1.1}, "valence_edge": {"shift_eV": 0.399, "weight_kept_percent": 69, "on_the_dopant_percent": 8.8, "split_between": [{"shift_eV": -0.662, "weight_percent": 12}, {"shift_eV": -0.524, "weight_percent": 16}, {"shift_eV": 0.347, "weight_percent": 37}, {"shift_eV": 0.479, "weight_percent": 32}]}, "next_valleys": [{"band": "conduction", "at": "0.33 of the way from Γ to Z", "from_the_edge_when_undoped_eV": 0.179, "change_eV": 0.013}], "free_holes": {"undoped_in_a_uniform_background": {"gap_change_eV": -0.019, "fermi_level_below_the_valence_edge_eV": 0.446, "optical_mass_in_electron_masses": 0.368, "unscreened_plasma_energy_eV": 2.38}, "undoped_with_rigid_bands": {"fermi_level_below_the_valence_edge_eV": 0.423, "optical_mass_in_electron_masses": 0.372, "optical_mass_by_axis": {"across c": 0.372, "along c": 0.372}, "unscreened_plasma_energy_eV": 2.37, "states_at_the_fermi_level_per_eV_cm3": 5.9e+21}}, "notes": ["We couldn't follow the unfolded band at the sampled k-points, where the dopant mixes strongly with it or another band crosses it, so it's given no Fermi level or mass.", "It may also have a state with a moment, as another method does. Their energies weren't compared."]}, "r²SCAN, a meta-GGA": {"k_mesh": "6×6×6, shifted off Γ", "spin": "It was started with a moment, and lost it.", "outcome": "The dopant mixes so strongly with the host's valence band that its holes are neither clearly free nor clearly bound, so they are given no number, Fermi level or mass.", "undoped_gap_eV": 0.553, "conduction_edge": {"shift_eV": 0.065, "weight_kept_percent": 95, "on_the_dopant_percent": 1.1}, "valence_edge": {"note": "It isn't well defined, since the dopant spreads its weight over levels that lie well apart.", "split_between": [{"shift_eV": -0.675, "weight_percent": 11}, {"shift_eV": -0.572, "weight_percent": 13}, {"shift_eV": 0.274, "weight_percent": 38}, {"shift_eV": 0.349, "weight_percent": 35}]}, "next_valleys": [{"band": "conduction", "at": "0.33 of the way from Γ to Z", "from_the_edge_when_undoped_eV": 0.189, "change_eV": 0.013}], "impurity_bands_in_the_gap": [{"mean_eV": 0.14, "range_eV": [-0.07, 0.35], "filled_percent": 23, "on_the_dopant_percent": 13, "on_its_neighbours_percent": 28, "can_hold_electrons": 2}], "energies_looked_at_eV": [-1.1, 3.3], "notes": ["It may also have a state with a moment, as another method does. Their energies weren't compared."]}, "TASK, a meta-GGA made for band gaps": {"k_mesh": "6×6×6, shifted off Γ", "spin": "It was started with a moment, and lost it.", "outcome": "The dopant mixes so strongly with the host's valence band that its holes are neither clearly free nor clearly bound, so they are given no number, Fermi level or mass.", "undoped_gap_eV": 0.757, "conduction_edge": {"shift_eV": 0.069, "weight_kept_percent": 95, "on_the_dopant_percent": 1.0}, "valence_edge": {"note": "It isn't well defined, since the dopant spreads its weight over levels that lie well apart.", "split_between": [{"shift_eV": -0.752, "weight_percent": 11}, {"shift_eV": -0.638, "weight_percent": 13}, {"shift_eV": 0.3, "weight_percent": 38}, {"shift_eV": 0.383, "weight_percent": 35}]}, "next_valleys": [{"band": "conduction", "at": "0.33 of the way from Γ to Z", "from_the_edge_when_undoped_eV": 0.254, "change_eV": 0.012}], "impurity_bands_in_the_gap": [{"mean_eV": 0.14, "range_eV": [-0.08, 0.38], "filled_percent": 22, "on_the_dopant_percent": 13, "on_its_neighbours_percent": 29, "can_hold_electrons": 2}], "energies_looked_at_eV": [-1.0, 3.6], "notes": ["It may also have a state with a moment, as another method does. Their energies weren't compared."]}, "LAK, a meta-GGA made for gaps and bonding": {"k_mesh": "6×6×6, shifted off Γ", "spin": "It was started with a moment, and the array's moments are all parallel. An edge's level is the two spins' mean.", "outcome": "The dopant mixes so strongly with the host's valence band that its holes are neither clearly free nor clearly bound, so they are given no number, Fermi level or mass.", "moment_bohr_magnetons": {"cell": 1.74, "in_the_dopant's_sphere": 0.15, "in_its_neighbours'": 0.43}, "undoped_gap_eV": 0.929, "conduction_edge": {"shift_eV": 0.054, "weight_kept_percent": 94, "on_the_dopant_percent": 1.2, "minority_spin_over_majority_eV": 0.016}, "valence_edge": {"note": "It isn't well defined, since the dopant spreads its weight over levels that lie well apart.", "split_in_the_minority_spin_between": [{"shift_eV": -0.591, "weight_percent": 14}, {"shift_eV": -0.395, "weight_percent": 24}, {"shift_eV": 0.345, "weight_percent": 35}, {"shift_eV": 0.634, "weight_percent": 24}]}, "next_valleys": [{"band": "conduction", "at": "0.33 of the way from Γ to Z", "from_the_edge_when_undoped_eV": 0.156, "change_eV": 0.013}], "impurity_bands_in_the_gap": [{"spin": "minority", "mean_eV": 0.33, "range_eV": [0.1, 0.72], "filled_percent": 12, "on_the_dopant_percent": 16, "on_its_neighbours_percent": 35, "can_hold_electrons": 2}], "energies_looked_at_eV": [-0.9, 3.5]}}, "run_times": ["PBEsol relaxation of a doped cell in VASP, 12 runs (64 atoms): 200 to 535 s each on 8 vCPUs (AMD EPYC, Intel Xeon).", "r²SCAN relaxation of a doped cell in VASP, 3 runs (64 atoms): 540 to 913 s each on 32 vCPUs (Intel Xeon).", "r²SCAN relaxation of a doped cell in VASP (64 atoms): 712 s on 16 vCPUs (Intel Xeon).", "r²SCAN bands of the doped cell in VASP, 2 runs (64 atoms): 1,066 to 2,706 s each on 32 vCPUs (AMD EPYC, Intel Xeon).", "r²SCAN stress of the doped cell in VASP (64 atoms): 3,826 s on 32 vCPUs (Intel Xeon).", "r²SCAN stress of the undoped cell in VASP (64 atoms): 1,461 s on 32 vCPUs (AMD EPYC).", "r²SCAN bands of the undoped cell in VASP (64 atoms): 667 s on 32 vCPUs (AMD EPYC).", "r²SCAN bands of the undoped cell with carriers in a uniform background in VASP (64 atoms): 418 s on 32 vCPUs (AMD EPYC).", "TASK bands of the doped cell in VASP (64 atoms): 2,369 s on 32 vCPUs (Intel Xeon).", "TASK bands of the undoped cell in VASP (64 atoms): 649 s on 32 vCPUs (AMD EPYC).", "TASK bands of the undoped cell with carriers in a uniform background in VASP (64 atoms): 862 s on 32 vCPUs (AMD EPYC).", "LAK bands of the doped cell in VASP (64 atoms): 2,866 s on 32 vCPUs (AMD EPYC).", "LAK bands of the undoped cell in VASP (64 atoms): 538 s on 32 vCPUs (Intel Xeon).", "HSE06 bands of the doped cell in VASP (64 atoms): 12,765 s on 32 vCPUs (Intel Xeon).", "HSE06 bands of the undoped cell in VASP (64 atoms): 1,957 s on 32 vCPUs (AMD EPYC).", "HSE06 bands of the undoped cell with carriers in a uniform background in VASP (64 atoms): 1,984 s on 32 vCPUs (AMD EPYC)."]}